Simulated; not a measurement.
{"material": "Sm on InAs(001)", "family": "semiconductors under one contact", "design": {"semiconductor": "InAs", "face": "(001)", "contact": "Sm"}, "name": "Sm on InAs(001)", "semiconductor": "InAs", "semiconductor_face": "(001)", "contact": "Sm", "contact_structure": "double hcp", "contact_space_group": "P6_3/mmc", "spin": "none, so any magnetic order is left out", "terminating_element": null, "segregated_element": null, "method": "Periodic cells of alternating semiconductor and contact, each with two interfaces and its own orientation of the contact, which takes the strain. The learned potential PET-MAD chose each cell's endings and arrangement. Our DFT code then relaxed all but the semiconductor's middle in r²SCAN (PAW, 480 eV). A barrier joins r²SCAN's Fermi level to the bulk's HSE06 band edges through the electrostatic potential in that middle, with spin–orbit coupling in the valence edge. It and the interface energy are means of the cell's two interfaces. The interface energy is against the bulk semiconductor and the strained contact, whose strain energy is the learned potential's, at the chemical potentials given, which are in the middle of any range that is left free, and against the pure element for any added atoms. That with no reservoir has each cell at the potentials that favour it least, of those that the two crystals allow. A relaxation has settled once its forces are under 0.12 eV/Å and the next step promises under 0.03 eV, or once they are under 0.35 eV/Å and two steps have gained under 0.03 eV.", "check_against_measurements": {"summary": "The calculated electron barriers were compared with 84 published values, for cleanly laid metals and a few silicides on 16 semiconductors, and their difference between two semiconductors under one contact was 0.42 eV off (root mean square), or 0.38 eV without two partly finished cases. Diamond, SiC, GaN and ZnO were then set aside, as their barriers had been 0.6 to 1.2 eV off in separate checks of changing the contact, and on the other eleven it was 0.30 eV off, against 0.58 eV for predicting none, with barriers that were 0.16 eV too low on average, and nearly 0.4 eV on ZnS, ZnTe and CdTe. The difference between two contacts on one III–V crystal was worse than predicting none, and so was that between two nitrides or other such compounds on Si or Ge. On Ge, counting a later comparison, six of the seven contacts that were calculated under 0.35 eV measure 0.49 to 0.60. The ordered alloys, InAs, GaSb, AlSb, AlP, BP, BAs, BeTe, CdSe, the polar faces of CdS, compound contacts on any of these but Si and Ge, hole barriers, interface energies and the effect of changing the face are unchecked.", "properties": {"electron barrier": {"bar": "missed, with an error in a change of 0.42 eV, against a bar of 0.40 and 1.50 for predicting no change, once two partly finished cases are counted", "least_change_taken_as_resolved": "0.45 eV"}}, "failed": {"a barrier's change between two contacts on one III–V crystal": "an error in a change of 0.22 eV, against a bar of 0.40 and 0.17 for predicting no change", "a barrier's change between two nitrides or other such compounds on Si or Ge": "an error in a change of 0.36 eV, against a bar of 0.40 and 0.26 for predicting no change"}}, "known_limit": "Where our DFT code holds a lanthanide's 4f shell in the core, it uses pslibrary's PAW files with an added f projector. That projector was set by agreement with VASP, so a repeat in VASP isn't wholly independent.", "notes": ["arsenic's chemical potential is against its layers as r²SCAN relaxed them, which lie much further apart than in grey arsenic", "the 4f electrons of Sm are held in the core, as for a trivalent atom", "every interface is clean and at 0 K; the search lets the outer 3 to 4 Å of each crystal mix, which for a reactive metal can take up most or all of the contact, as that may be only 11 Å thick", "the search is short and can miss the lowest arrangement, and the barriers have no image lowering or band bending", "the k-mesh is shifted to leave out the zone's centre, so states at a band's very edge aren't sampled; a negative barrier means that the Fermi level lies in the band, and its size is rough", "VASP supplied the band edges' small steps from the k-mesh to the true extrema, and the spin–orbit shift", "the learned potential was given Y in place of Sm"], "caution": "Some of these results are doubtful; see the notes after them.", "electron_barrier_eV": -0.61, "hole_barrier_eV": 0.86, "hse06_band_gap_eV": 0.25, "interface_energy_J_per_m2": -3.45, "interface_energy_with_no_reservoir_J_per_m2": -3.29, "values_are": "means over the cells", "cells_without_a_result": 0, "barrier_standard_error_eV": 0.29, "barrier_standard_error_is": "from the difference between a cell's two interfaces", "chemical_potentials_against_the_elements_eV": {"In": -0.39, "As": -0.39, "Sm": 0.0}, "cells": [{"contact_face": "(0001)", "contact_strains_percent": [0.3, -3.4], "area_angstrom2": 56.0, "formula": "As28In25Sm31", "electron_barrier_eV": -0.61, "hole_barrier_eV": 0.86, "interface_energy_J_per_m2": -3.45, "rough_electron_barriers_at_the_semiconductors_upper_and_lower_faces_from_the_field_in_its_middle_eV": [-0.91, -0.32], "depth_of_the_deepest_atom_whose_bonding_differs_from_the_bulks_angstrom": 4.7, "k_mesh": [6, 4, 1], "largest_force_eV_per_angstrom": 0.363, "relaxation_settled": false, "thickest_mixed_layer_angstrom": 7.5, "contact_atoms": 31, "contact_atoms_over_3.6_angstrom_from_the_semiconductors": 9, "structure_from_the_learned_potential": {"lattice_angstrom": [[4.319, 4.319, 0.0], [-8.638, 4.319, 0.0], [-1.528, 4.479, 43.724]], "species": ["Sm", "Sm", "Sm", "Sm", "Sm", "In", "As", "As", "Sm", "Sm", "Sm", "Sm", "Sm", "As", "Sm", "As", "In", "In", "As", "In", "In", "In", "In", "As", "As", "As", "In", "In", "In", "As", "As", "As", "In", "In", "In", "As", "As", "As", "In", "In", "In", "As", "As", "As", "In", "In", "In", "As", "As", "As", "In", "In", "In", "As", "As", "As", "Sm", "In", "In", "Sm", "As", "Sm", "As", "Sm", "As", "Sm", "In", "Sm", "As", "As", "Sm", "Sm", "Sm", "Sm", "Sm", "Sm", "Sm", "Sm", "Sm", "Sm", "Sm", "Sm", "Sm", "Sm"], "cartesian_positions_angstrom": [[-5.051, 7.83, -18.23], [0.854, 6.0, -17.979], [-0.016, 2.667, -17.911], [-6.025, 4.447, -17.832], [-2.529, 5.104, -17.8], [0.082, 0.526, -15.55], [-0.124, 4.73, -15.441], [-4.327, 4.749, -15.296], [2.248, 2.66, -15.034], [-2.256, 2.683, -14.879], [-2.128, 6.886, -14.852], [0.044, 4.594, -12.473], [-4.559, 4.75, -12.293], [2.236, 2.801, -12.291], [0.142, 0.564, -12.275], [-2.157, 2.439, -12.051], [-2.209, 6.701, -11.832], [-2.228, 4.417, -10.119], [-6.472, 4.387, -10.098], [2.172, 4.436, -10.071], [-8.532, 4.314, -8.418], [-4.393, 4.27, -8.395], [-0.077, 4.3, -8.407], [-4.327, 6.465, -6.902], [0.024, 2.154, -6.886], [-0.012, 6.444, -6.869], [-2.16, 2.16, -5.344], [-2.16, 6.478, -5.344], [2.16, 2.16, -5.344], [-2.16, 4.319, -3.818], [-6.478, 4.319, -3.818], [2.16, 4.319, -3.818], [-4.319, 8.638, -2.29], [0.0, 4.319, -2.29], [-4.319, 4.319, -2.29], [0.0, 2.16, -0.764], [-4.319, 2.16, -0.764], [-4.319, 6.478, -0.764], [-2.16, 6.478, 0.764], [-6.478, 6.478, 0.764], [-2.16, 2.16, 0.764], [-6.478, 4.319, 2.29], [2.16, 4.319, 2.29], [-2.16, 4.319, 2.29], [0.0, 4.319, 3.818], [-4.319, 4.319, 3.818], [0.0, 0.0, 3.818], [-4.319, 2.16, 5.344], [-4.319, 6.478, 5.344], [0.0, 2.16, 5.344], [-6.399, 6.467, 6.805], [-2.243, 1.938, 6.841], [-2.13, 6.574, 7.036], [-6.423, 4.404, 8.6], [-2.335, 3.313, 9.154], [2.169, 4.076, 8.673], [0.026, 1.846, 9.064], [-0.265, 5.494, 9.201], [-3.959, 5.481, 8.972], [-6.35, 3.843, 11.545], [0.171, 1.656, 11.768], [2.243, 3.886, 11.778], [0.0, 5.959, 11.982], [-2.091, 3.734, 11.961], [-4.186, 5.986, 11.663], [0.192, 1.626, 14.492], [-6.318, 3.781, 15.863], [0.068, 5.714, 14.826], [2.33, 3.863, 14.714], [-2.1, 3.614, 14.896], [-8.562, 1.791, 14.414], [2.305, 2.413, 17.22], [-3.165, 4.99, 17.228], [-1.486, 1.961, 17.316], [-4.859, 6.318, 20.209], [-1.308, 7.325, 19.317], [0.979, 4.487, 19.762], [4.589, 5.339, 20.042], [-2.3, 3.652, 20.225], [-2.952, 5.697, 22.879], [0.393, 6.447, 22.774], [3.035, 3.985, 22.966], [-6.395, 4.698, 22.836], [-0.251, 2.978, 22.921]]}, "structure_relaxed_in_r2scan": {"lattice_angstrom": [[4.319, 4.319, 0.0], [-8.638, 4.319, 0.0], [-0.634, 4.018, 44.445]], "species": ["Sm", "Sm", "Sm", "Sm", "Sm", "In", "As", "As", "Sm", "Sm", "Sm", "Sm", "Sm", "As", "Sm", "As", "In", "In", "As", "In", "In", "In", "In", "As", "As", "As", "In", "In", "In", "As", "As", "As", "In", "In", "In", "As", "As", "As", "In", "In", "In", "As", "As", "As", "In", "In", "In", "As", "As", "As", "In", "In", "In", "As", "As", "As", "Sm", "In", "In", "Sm", "As", "Sm", "As", "Sm", "As", "Sm", "In", "Sm", "As", "As", "Sm", "Sm", "Sm", "Sm", "Sm", "Sm", "Sm", "Sm", "Sm", "Sm", "Sm", "Sm", "Sm", "Sm"], "cartesian_positions_angstrom": [[-5.151, 8.343, -18.57], [0.841, 6.449, -18.226], [-0.084, 3.19, -18.263], [-6.104, 4.931, -18.166], [-2.644, 5.719, -18.031], [0.058, 1.094, -15.813], [-0.126, 5.333, -15.552], [-4.369, 5.358, -15.391], [2.208, 3.27, -15.324], [-2.288, 3.301, -15.161], [-2.152, 7.496, -15.0], [0.121, 5.232, -12.52], [-4.519, 5.275, -12.348], [2.158, 3.18, -12.571], [-0.069, 1.065, -12.314], [-2.145, 3.13, -12.334], [-2.254, 7.303, -11.786], [-2.188, 4.875, -10.163], [-6.489, 5.086, -9.978], [2.16, 3.68, -9.956], [-8.493, 4.295, -8.426], [-4.353, 4.346, -8.475], [-0.147, 4.29, -8.389], [-4.298, 6.471, -6.86], [-0.02, 2.136, -6.865], [-0.005, 6.496, -6.906], [-2.16, 2.16, -5.344], [-2.16, 6.478, -5.344], [2.16, 2.16, -5.344], [-2.16, 4.319, -3.818], [-6.478, 4.319, -3.818], [2.16, 4.319, -3.818], [-4.319, 8.638, -2.29], [0.0, 4.319, -2.29], [-4.319, 4.319, -2.29], [0.0, 2.16, -0.764], [-4.319, 2.16, -0.764], [-4.319, 6.478, -0.764], [-2.16, 6.478, 0.764], [-6.478, 6.478, 0.764], [-2.16, 2.16, 0.764], [-6.478, 4.319, 2.29], [2.16, 4.319, 2.29], [-2.16, 4.319, 2.29], [0.0, 4.319, 3.818], [-4.319, 4.319, 3.818], [0.0, 0.0, 3.818], [-4.319, 2.16, 5.344], [-4.319, 6.478, 5.344], [0.0, 2.16, 5.344], [-6.376, 6.404, 6.767], [-2.243, 1.872, 6.861], [-2.148, 6.489, 7.099], [-6.416, 4.418, 8.571], [-2.578, 2.964, 9.341], [2.367, 4.071, 8.572], [0.143, 2.131, 9.056], [-0.199, 5.43, 9.482], [-3.868, 5.254, 9.015], [-6.152, 4.084, 11.567], [0.424, 1.983, 11.838], [2.444, 4.195, 11.742], [0.197, 6.31, 12.312], [-1.803, 4.042, 12.057], [-3.967, 6.267, 11.57], [0.619, 1.794, 14.639], [-6.068, 4.101, 16.572], [0.553, 6.071, 15.162], [2.68, 4.019, 14.651], [-1.641, 3.932, 15.081], [-8.054, 2.076, 14.45], [3.335, 3.178, 17.393], [-2.886, 5.201, 17.545], [-0.594, 2.861, 17.738], [-4.196, 6.312, 20.667], [-0.514, 7.074, 19.578], [2.049, 4.624, 20.228], [5.542, 5.295, 19.842], [-1.526, 3.81, 20.698], [-2.116, 5.759, 23.287], [1.191, 6.494, 23.18], [3.858, 4.008, 23.382], [-5.695, 4.739, 23.256], [0.535, 2.969, 23.284]]}}], "notes_on_the_results": {"notes": ["in cell 1 the two interfaces together are rich in the semiconductor's anions, as the search could choose among a face's endings and add atoms; a real contact with fewer to draw on could have another barrier", "the relaxation of cell 1 stopped before it had settled, so those values aren't a fully relaxed interface's", "at electron barriers under 0.11 eV the Fermi level is inside r²SCAN's own conduction band, whose electrons may hold the barrier up", "in its cell the two crystals have mixed, so the interface isn't abrupt: the barrier there is that of the mixed layer found, and not of the contact's own crystal and face, and the interface energy includes the heat of that reaction, as far as this thin cell and short search let it go", "the search could add or remove atoms at the chemical potentials given, as if from a reservoir, and the interface energy includes what that gained; had the two crystals been their only source, with pure elements left over, the same cells would give −3.29 J/m², or less if those elements reacted in turn"]}, "run_times": ["structure search with the learned potential PET-MAD (84 atoms): 595 s on 16 vCPUs (AMD EPYC).", "r²SCAN relaxation in our DFT code (84 atoms): 439 s on 16 vCPUs (AMD EPYC).", "r²SCAN single point in our DFT code (84 atoms): 1,991 s on 16 vCPUs (Intel Xeon)."]}